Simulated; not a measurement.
{"formula": "Cs2MgCdBi2", "space_group": "P-4m2", "property": "band gap", "method": {"name": "HSE06, without phonons or spin–orbit coupling, but for the values that name the coupling", "program": "dft", "known_error": "In our tests on 27 semiconductors to which it gave under 1 eV, HSE06 missed the measured gap by 0.2 eV on average."}, "notes": ["The change that spin–orbit coupling makes to the gap is from HSE06 made self-consistent with it.", "In our tests on 16 gaps under 4 eV, HSE06 with the coupling was 0.2 eV narrower than measured on average, and it can be 1 eV narrower in an ionic crystal."], "caution": "Some of these results are doubtful; see the notes after them.", "structure": {"cell": {"a": 4.995, "c": 9.039}, "sites": [["Cs", "2g", 0, 0.5, 0.352], ["Mg", "1a", 0, 0, 0], ["Cd", "1b", 0.5, 0.5, 0], ["Bi", "2g", 0, 0.5, 0.8115]], "relaxed_in": "r²SCAN+rVV10", "starting_structure": "a calculated one from the Open Quantum Materials Database"}, "values": {"band_gap_eV": 0.43, "gap_type": "indirect", "valence_top_at": "Z", "conduction_bottom_at": "Γ", "least_direct_gap_eV": 0.53, "least_direct_gap_at": "Γ", "band_gap_with_spin_orbit_eV": 0.0}, "ground_state": {"method": "r²SCAN+rVV10", "program": "dft", "energy_above_hull_meV_per_atom": 0, "band_gap_eV": 0.25, "band_gap_with_spin_orbit_eV": 0.0, "magnetic_order": "none"}, "notes_on_the_results": {"notes": ["With the coupling, any gap is under 0.05 eV."]}, "run_times": {"this_property": ["HSE06 single point with band energies, 6 runs (6 atoms): from 16 s (64 k-points, bands at 2 k-points) to 35 s (75 k-points, bands at 9 k-points) on 16 vCPUs, summing to 2.2 min.", "HSE06+SOC single point with band energies (6 atoms, 75 k-points, bands at 1 k-point): 2.0 min on 16 vCPUs (Intel Xeon).", "Together these used 67 vCPU-minutes."]}}